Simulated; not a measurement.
{"formula": "Li2ZnGeSe4", "space_group": "Pc", "property": "Bader charges", "method": {"name": "r²SCAN, with Bader's analysis of the density", "program": "our DFT code", "known_error": "In our tests on over 100 crystals, our DFT code's and VASP's mean charges of an element differed by 0.01 e in the median, and by about 0.3 e at most, in perchlorates, where our DFT code's match a calculation with all the electrons."}, "notes": ["A Bader charge is not an oxidation state: in a salt it's usually smaller, and in an alloy it also counts how the atoms share the space.", "Our own script averages the atoms' charges, and gives any maximum of the density on a bond between two like atoms of a non-metal or metalloid to those atoms.", "The remaining notes are on the crystal's structure and ground state.", "The gap in r²SCAN is typically 20 to 30% too narrow, by our tests."], "structure": {"cell": {"a": 6.59, "b": 6.882, "c": 10.556, "beta": 128.42}, "sites": [["Li", "2a", 0, 0.1552, 0], ["Li", "2a", 0.2513, 0.3288, 0.7573], ["Zn", "2a", 0.7421, 0.3197, 0.2492], ["Ge", "2a", 0.4957, 0.1771, 0.5021], ["Se", "2a", 0.1334, 0.19, 0.4993], ["Se", "2a", 0.3834, 0.3235, 0.264], ["Se", "2a", 0.6177, 0.1479, 0.0073], ["Se", "2a", 0.8458, 0.3392, 0.7369]], "relaxed_in": "r²SCAN", "starting_structure": "a measured one from the Crystallography Open Database"}, "values": {"mean_charges_e": {"Li": 0.88, "Zn": 0.83, "Ge": 1.09, "Se": -0.92}, "mean_basin_volumes_Å3": {"Li": 3.9, "Zn": 14.9, "Ge": 15.7, "Se": 37.3}}, "ground_state": {"method": "r²SCAN", "program": "our DFT code", "energy_above_hull_meV_per_atom": 0, "magnetic_order": "none"}, "run_times": {"this_property": ["Our DFT code, r²SCAN single point with Bader charges (16 atoms, 96 k-points): 16 s on 16 vCPUs (AMD EPYC)."]}}